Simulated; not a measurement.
{"material": "HfSSe (Se–Hf–S from the bottom) on GaSe, antiparallel", "series": ["One layer on GaSe, antiparallel, on a common lattice: the upper layer changes", "HfSSe (Se–Hf–S from the bottom) on one layer, antiparallel, on a common lattice: the lower layer changes"], "method": "Plane-wave PAW DFT in VASP, with static nuclei and a dipole correction, for a free-standing stack. It's relaxed in r²SCAN+rVV10 at 480 eV and 12×12 k-points, and again in each of rev-vdW-DF2, optB86b-vdW and LDA, on that method's own lattice. The layers are strained to one lattice, at which their tensions cancel, so there is no moiré. HSE06-D3(BJ) gives single points on the r²SCAN+rVV10 structures, at 350 eV and 9×9 k-points. Levels are generalised Kohn–Sham ones, on the mesh and the lines of symmetry, or for HSE06 on its mesh and at the main method's edges and valleys. Spin–orbit coupling is left out unless it's named, and starts with spin were tried in r²SCAN+rVV10. Each layer's type of structure is assumed, and it may never have been made in that form. The whole upper layer is shifted along the cell's long diagonal, and at each shift only its mean place in the plane is held. Each stacking keeps its symmetry, which in the hollows is threefold. Barriers and stresses are read from a Fourier series through those energies and slopes. Real bilayers switch by moving their walls, so the barrier gives no coercive field. The FFT grids are set by hand, so that compared runs share them, and VASP warns wherever one is under its accurate size.", "definitions": "In the eclipsed stacking the facing anions lie over each other, and the hollow ones are a third and two thirds of the cell's long diagonal from it. A stacking's letters are its planes' sites from the bottom, with capitals for the anions and a space between layers. Two layers are parallel if the sites run the same way from the first plane of each to its second. The binding energy is against the layers alone on the same lattice, per area of one interface, and a spacing is between the facing planes of atoms. The potential's step is the electrostatic potential in the vacuum above less that below, and so is positive where the dipole points up. An electron's vacuum level is that much higher below than above. The polarisation is the dipole per area, which is ε₀ times the step. The moved electrons are those that cross the middle of a gap as the layers are put together.", "known_errors": ["Against measurements, r²SCAN+rVV10's mean absolute error, as a share of their mean, is 16% for the steps of BN's and four dichalcogenides' parallel stacks of 2 to 6 layers (chiefly Wang et al., arXiv:2108.07659, and Cao et al., arXiv:2407.20303; 14 values, mostly too low; 18% in changes between like cases, with 13 of 16 the right way; mark met); 2.8% for a BN bilayer's steps up to 1.7 GPa (arXiv:2609.30491; 5 values, mostly too high; 13% in changes between like cases, with 10 of 10 the right way; mark met); 6% for the splittings at K between the layers of WSe₂ (2 values; 36% in changes between like cases, with 1 of 1 the right way; mark met); 7% for bilayers' shear modes (10 values, mostly too low; 29% in changes between like cases, with 4 of 4 the right way; mark met); 6% for their breathing modes (7 values, mostly too low; 48% in changes between like cases, with 5 of 5 the right way; mark met); 51% for a shear wall's width in WS₂ (Weston et al., arXiv:1911.12664, who don't define it; 1 value, too high; mark missed); 0.3% for hexagonal layers' lattice constants, against their bulk crystals' (11 values, mostly too high; 2.2% in changes between like cases, with 53 of 53 the right way; mark met); 1.6% for the distances between layers' middles, against their bulk crystals' (13 values, mostly too high; 3.4% in changes between like cases, with 67 of 67 the right way; mark met). The marks are our own, and were set beforehand.", "Barriers and binding energies weren't checked against measurements. In an early sample of these bilayers, the bridge's energy differs from the RPA's by 6% (40 cases, and 30% at worst) in r²SCAN+rVV10, and by 77% (40 cases, mostly above, and 124% at worst) in HSE06-D3(BJ). Neither the RPA nor HSE06-D3(BJ) has its own spacings, on which that energy depends steeply.", "The LDA has no long-range dispersion. Its binding energies in an early sample of bilayers differ from r²SCAN+rVV10's by 34% (144 cases, mostly below, and 50% at worst).", "In an early sample, Quantum ESPRESSO differs from VASP by 7% (47 cases, mostly below, and at worst −9.9 against +1.9 mV) in the step, and 11% (56 cases, mostly below, and 18% at worst) in the bridge's energy. Each such percentage is the sum of the differences' sizes over the sum of the values'. A later case can differ by more than the sample's worst.", "A Janus layer's own step differs between the codes through Quantum ESPRESSO's potentials, which were made for PBE. In one MoSSe layer its step is 11% under VASP's with PseudoDojo's and 5% over with SG15's, while harder potentials move VASP's by under 2%.", "Band edges and gaps weren't checked against measurements. These methods' gaps, HSE06's included, are usually under a free layer's quasiparticle gap."], "layers_from_the_bottom": [{"layer": "GaSe", "structure": "of GaSe's type", "r²SCAN+rVV10": {"own_lattice_constant_A": 3.751, "strain_percent": -0.84, "size_of_its_own_step_V": 0.0}}, {"layer": "HfSSe (Se–Hf–S from the bottom)", "structure": "octahedral (T)", "r²SCAN+rVV10": {"own_lattice_constant_A": 3.687, "strain_percent": 0.89, "size_of_its_own_step_V": 0.071}}], "symmetry": "The two hollow stackings aren't related by symmetry, so they can differ in energy, and their dipoles needn't be opposite.", "lattice_constant_A": {"r²SCAN+rVV10": 3.72, "rev-vdW-DF2": 3.728, "optB86b-vdW": 3.72, "LDA": 3.663}, "binding_energy_in_the_lower_hollow_meV_per_A2": {"r²SCAN+rVV10": 16.18, "LDA": 11.38}, "stackings": {"first hollow": {"sites": "AbbA BaC", "spacing_A": {"r²SCAN+rVV10": 3.297, "rev-vdW-DF2": 3.226, "optB86b-vdW": 3.225, "LDA": 3.09}, "potential's_step_mV": {"r²SCAN+rVV10": 57.0, "rev-vdW-DF2": 33.7, "optB86b-vdW": 26.3, "LDA": 37.4, "HSE06-D3(BJ)": 69.7}, "upward_force_left_on_the_upper_layer_eV_per_A_per_cell": {"HSE06-D3(BJ)": -0.1}, "electrons_moved_up_1e12_per_cm2": {"r²SCAN+rVV10": [0.38]}, "shear_mode_of_rigid_layers_per_cm": {"r²SCAN+rVV10": 11.4, "optB86b-vdW": 11.2, "LDA": 11.4}, "breathing_mode_of_rigid_layers_per_cm": {"r²SCAN+rVV10": 26.1, "rev-vdW-DF2": 26.5, "optB86b-vdW": 26.6, "LDA": 28.0}, "gap_eV": {"r²SCAN+rVV10": 0.998, "rev-vdW-DF2": 0.763, "rev-vdW-DF2 with spin–orbit coupling": 0.719, "optB86b-vdW": 0.771, "LDA": 0.609, "HSE06": 1.418}, "valence_and_conduction_edges_against_the_vacuum_above_eV": {"r²SCAN+rVV10": [-5.926, -4.928], "rev-vdW-DF2": [-5.895, -5.132], "rev-vdW-DF2 with spin–orbit coupling": [-5.857, -5.138], "optB86b-vdW": [-5.871, -5.099], "LDA": [-5.837, -5.228], "HSE06": [-6.173, -4.755]}, "their_places": {"r²SCAN+rVV10": ["0.17 of the way from Γ to K, with 87% and 13% on the layers from the bottom", "M, with 0% and 100% on the layers from the bottom"], "rev-vdW-DF2 with spin–orbit coupling": ["0.14 of the way from Γ to K, with 80% and 20% on the layers from the bottom", "M, with 1% and 99% on the layers from the bottom"], "HSE06": ["0.17 of the way from Γ to K, with 86% and 14% on the layers from the bottom", "M, with 0% and 100% on the layers from the bottom"]}}, "second hollow": {"sites": "AbbA CbA", "energy_over_the_first_hollow_meV_per_cell": {"r²SCAN+rVV10": -9.51, "LDA": -19.35, "HSE06-D3(BJ)": -20.29}, "spacing_A": {"r²SCAN+rVV10": 3.196, "rev-vdW-DF2": 3.101, "optB86b-vdW": 3.105, "LDA": 2.944}, "potential's_step_mV": {"r²SCAN+rVV10": 13.0, "rev-vdW-DF2": -13.3, "optB86b-vdW": -22.6, "LDA": -33.2, "HSE06-D3(BJ)": 36.4}, "upward_force_left_on_the_upper_layer_eV_per_A_per_cell": {"HSE06-D3(BJ)": -0.101}, "electrons_moved_up_1e12_per_cm2": {"r²SCAN+rVV10": [1.12]}, "shear_mode_of_rigid_layers_per_cm": {"r²SCAN+rVV10": 14.3, "optB86b-vdW": 15.1, "LDA": 16.9}, "breathing_mode_of_rigid_layers_per_cm": {"r²SCAN+rVV10": 26.1, "rev-vdW-DF2": 26.8, "optB86b-vdW": 26.8, "LDA": 28.6}, "gap_eV": {"r²SCAN+rVV10": 0.993, "rev-vdW-DF2": 0.743, "rev-vdW-DF2 with spin–orbit coupling": 0.697, "optB86b-vdW": 0.755, "LDA": 0.575, "HSE06": 1.402}, "valence_and_conduction_edges_against_the_vacuum_above_eV": {"r²SCAN+rVV10": [-5.935, -4.942], "rev-vdW-DF2": [-5.894, -5.152], "rev-vdW-DF2 with spin–orbit coupling": [-5.855, -5.158], "optB86b-vdW": [-5.873, -5.118], "LDA": [-5.834, -5.258], "HSE06": [-6.171, -4.77]}, "their_places": {"r²SCAN+rVV10": ["0.17 of the way from Γ to K, with 85% and 15% on the layers from the bottom", "M, with 1% and 99% on the layers from the bottom"], "rev-vdW-DF2 with spin–orbit coupling": ["0.14 of the way from Γ to K, with 77% and 23% on the layers from the bottom", "M, with 1% and 99% on the layers from the bottom"], "HSE06": ["0.17 of the way from Γ to K, with 84% and 16% on the layers from the bottom", "M, with 0% and 100% on the layers from the bottom"]}}, "bridge": {"sites": "midway between the hollows", "energy_over_the_first_hollow_meV_per_cell": {"r²SCAN+rVV10": 8.7, "LDA": 5.6, "HSE06-D3(BJ)": 11.54}, "spacing_A": {"r²SCAN+rVV10": 3.352, "LDA": 3.142}, "potential's_step_mV": {"r²SCAN+rVV10": 20.8, "LDA": -18.8, "HSE06-D3(BJ)": 39.4}, "upward_force_left_on_the_upper_layer_eV_per_A_per_cell": {"HSE06-D3(BJ)": -0.099}}, "eclipsed": {"sites": "AbbA AcB", "energy_over_the_first_hollow_meV_per_cell": {"r²SCAN+rVV10": 61.94, "LDA": 52.05, "HSE06-D3(BJ)": 98.72}, "spacing_A": {"r²SCAN+rVV10": 3.843, "rev-vdW-DF2": 3.744, "optB86b-vdW": 3.742, "LDA": 3.662}, "potential's_step_mV": {"r²SCAN+rVV10": -20.0, "rev-vdW-DF2": -56.8, "optB86b-vdW": -62.8, "LDA": -73.9, "HSE06-D3(BJ)": -1.1}, "upward_force_left_on_the_upper_layer_eV_per_A_per_cell": {"HSE06-D3(BJ)": -0.091}}}, "sliding_between_the_hollows": {"change_in_the_step_from_the_first_to_the_second_mV": {"r²SCAN+rVV10": -44.0, "rev-vdW-DF2": -47.0, "optB86b-vdW": -48.9, "LDA": -70.5, "HSE06-D3(BJ)": -33.3}, "half_the_change_in_polarisation_pC_per_m": {"r²SCAN+rVV10": 0.195, "rev-vdW-DF2": 0.208, "optB86b-vdW": 0.217, "LDA": 0.312, "HSE06-D3(BJ)": 0.147}, "methods_agree_on_that_change's_sign": "yes", "methods_agree_on_the_lower_hollow": "yes", "barrier_from_the_lower_hollow_meV_per_cell": {"r²SCAN+rVV10": 18.49, "LDA": 25.94}, "barrier_from_the_lower_hollow_meV_per_A2": {"r²SCAN+rVV10": 1.544, "LDA": 2.232}, "barrier_from_the_higher_hollow_meV_per_cell": {"r²SCAN+rVV10": 8.99, "LDA": 6.6}, "largest_shear_stress_out_of_the_lower_hollow_MPa": {"r²SCAN+rVV10": 333.0, "LDA": 477.0}}, "r²SCAN+rVV10_along_the_long_diagonal": {"shift_from_the_eclipsed_stacking_A": [0.0, 1.074, 2.147, 2.684, 3.221, 3.758, 4.295, 5.369], "energy_meV_per_cell": [61.94, 36.74, 0.0, 5.69, 8.7, 0.04, -9.51, 35.79], "spacing_A": [3.843, 3.586, 3.297, 3.33, 3.352, 3.278, 3.196, 3.571], "potential's_step_mV": [-20.0, -0.5, 57.0, 43.2, 20.8, 10.3, 13.0, -12.6]}, "r²SCAN+rVV10_structure_in_the_second_hollow": {"cell_A": [[3.2212, -1.8598, 0.0], [3.2212, 1.8598, 0.0], [0.0, 0.0, 25.0]], "fractional_positions": {"Se": "0.0000 0.0000 0.2815; 0.0000 0.0000 0.4729; 0.6667 0.6667 0.6007", "Ga": "0.3333 0.3333 0.3285; 0.3333 0.3333 0.4258", "Hf": "0.3333 0.3333 0.6644", "S": "0.0000 0.0000 0.7193"}}, "run_times": ["r²SCAN+rVV10 relaxation in VASP, 10 runs (3 to 4 atoms): 138 to 407 s each on 8 vCPUs (AMD EPYC, Intel Xeon).", "r²SCAN+rVV10 relaxation in VASP, 10 runs (4 to 7 atoms): 359 to 1,261 s each on 16 vCPUs (AMD EPYC, Intel Xeon).", "r²SCAN+rVV10 single point and bands in VASP, 2 runs (7 atoms): 209 to 316 s each on 32 vCPUs (AMD EPYC, Intel Xeon).", "r²SCAN+rVV10 single points in VASP, 2 runs (7 atoms): 565 to 925 s each on 16 vCPUs (AMD EPYC, Intel Xeon).", "rev-vdW-DF2 relaxation in VASP, 13 runs (3 to 7 atoms): 61 to 942 s each on 8 vCPUs (AMD EPYC, Intel Xeon).", "rev-vdW-DF2 relaxation in VASP, 5 runs (7 atoms): 425 to 956 s each on 16 vCPUs (AMD EPYC, Intel Xeon).", "rev-vdW-DF2 single point and bands in VASP, 2 runs (7 atoms): 186 to 285 s each on 16 vCPUs (AMD EPYC).", "rev-vdW-DF2 single point and bands with spin–orbit coupling in VASP, 2 runs (7 atoms): 432 to 635 s each on 32 vCPUs (Intel Xeon).", "rev-vdW-DF2 single points in VASP, 2 runs (7 atoms): 855 to 1,387 s each on 8 vCPUs (AMD EPYC).", "optB86b-vdW relaxation in VASP, 13 runs (3 to 7 atoms): 65 to 942 s each on 8 vCPUs (AMD EPYC, Intel Xeon).", "optB86b-vdW relaxation in VASP, 5 runs (7 atoms): 376 to 888 s each on 16 vCPUs (AMD EPYC).", "optB86b-vdW single point and bands in VASP, 2 runs (7 atoms): 234 to 285 s each on 16 vCPUs (AMD EPYC).", "optB86b-vdW single points in VASP, 2 runs (7 atoms): 581 to 634 s each on 8 vCPUs (AMD EPYC).", "LDA relaxation in VASP, 13 runs (3 to 7 atoms): 34 to 1,582 s each on 8 vCPUs (AMD EPYC, Intel Xeon).", "LDA relaxation in VASP, 5 runs (7 atoms): 397 to 974 s each on 16 vCPUs (AMD EPYC, Intel Xeon).", "LDA single point and bands in VASP, 2 runs (7 atoms): 243 to 247 s each on 16 vCPUs (AMD EPYC, Intel Xeon).", "LDA single points in VASP, 2 runs (7 atoms): 541 to 782 s each on 8 vCPUs (AMD EPYC).", "HSE06-D3(BJ) single point in VASP, 4 runs (7 atoms): 964 to 2,116 s each on 32 vCPUs (AMD EPYC).", "r²SCAN+rVV10 single points with spin in VASP, 2 runs (7 atoms): 437 to 519 s each on 16 vCPUs (AMD EPYC).", "r²SCAN+rVV10 single points of the layers, together and alone, in VASP, 2 runs (7 atoms): 354 to 510 s each on 16 vCPUs (AMD EPYC).", "r²SCAN+rVV10 relaxation in VASP (7 atoms): 702 s on 32 vCPUs (Intel Xeon)."]}